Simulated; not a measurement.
{"material": "amorphous Mo₈₀Si₂₀", "nominal_atomic_percent": {"Mo": 80, "Si": 20}, "how_its_cells_were_made": "The learned potential PET-MAD-S 1.6 cooled 6 melts of about 100 atoms (starting temperature 2400 to 2800 K) at 27 to 30 K/ps, with its pressure corrected to DFT's, to 45% of their starting temperature, and then to 300 K in a few ps. VASP, in r²SCAN at one k-point, without spin, then relaxed each glass's atoms and volume at 0 K. So fast a quench leaves more disorder than a real glass has, and the composition may really crystallise or unmix.", "cell": "Number 4 of 6. One cell's values scatter about the glass's.", "atoms_in_the_cell": {"Mo": 80, "Si": 20}, "structure": {"method": "A learned potential's quench, relaxed in r²SCAN by VASP.", "cubic_cell_side_angstrom": 11.516, "positions_angstrom": {"Mo": [[6.86, 2.22, 2.66], [9.4, 10.78, 10.69], [10.52, 11.26, 4.9], [3.44, 9.69, 10.71], [7.04, 8.89, 3.49], [4.36, 5.11, 8.8], [5.0, 3.02, 4.77], [4.96, 1.64, 0.47], [9.79, 1.81, 10.28], [10.49, 6.11, 4.57], [8.27, 6.07, 11.36], [5.83, 0.23, 4.52], [5.52, 7.04, 7.35], [1.98, 5.27, 1.15], [1.54, 5.18, 9.38], [0.7, 1.29, 6.61], [3.28, 7.82, 8.96], [11.37, 1.15, 0.97], [9.72, 8.73, 3.39], [9.0, 4.06, 3.91], [3.19, 1.42, 5.77], [8.07, 2.76, 8.0], [2.54, 2.28, 8.67], [7.91, 6.82, 5.18], [2.6, 11.25, 1.58], [6.43, 5.09, 3.92], [7.27, 5.17, 9.03], [4.33, 5.35, 5.62], [5.04, 9.6, 8.32], [1.18, 1.3, 3.55], [0.15, 3.89, 2.49], [11.0, 5.53, 0.19], [7.78, 9.09, 1.13], [5.69, 4.88, 11.19], [0.58, 3.19, 10.9], [7.59, 10.12, 8.49], [4.03, 1.29, 3.0], [5.94, 7.71, 10.25], [4.32, 9.68, 3.62], [9.56, 3.43, 1.08], [0.07, 3.61, 5.14], [10.34, 8.23, 0.51], [1.83, 10.7, 5.05], [6.41, 10.46, 10.89], [0.52, 10.25, 0.02], [7.44, 2.45, 5.34], [0.92, 7.81, 7.6], [10.37, 6.41, 9.14], [3.33, 8.22, 5.92], [3.82, 6.62, 11.39], [7.93, 7.46, 7.91], [2.63, 3.74, 3.76], [9.27, 4.77, 6.78], [0.32, 0.47, 9.37], [8.13, 11.18, 3.56], [9.73, 0.34, 7.87], [4.57, 4.05, 1.96], [1.64, 6.07, 4.83], [8.11, 0.77, 0.87], [3.29, 3.72, 10.93], [2.29, 8.39, 1.29], [0.98, 7.52, 10.69], [5.63, 0.78, 7.32], [11.18, 3.19, 8.19], [3.65, 6.49, 3.02], [10.41, 9.16, 8.95], [9.91, 1.64, 3.23], [4.94, 8.88, 1.24], [0.59, 10.06, 2.69], [7.48, 3.06, 11.03], [9.06, 6.31, 2.33], [6.36, 9.34, 6.02], [5.47, 2.6, 9.48], [9.09, 9.44, 6.16], [0.15, 8.5, 5.14], [6.14, 6.69, 1.7], [2.45, 0.94, 10.82], [2.67, 11.07, 7.91], [2.26, 3.75, 6.6], [0.38, 7.02, 2.44]], "Si": [[9.89, 10.65, 1.71], [0.25, 5.39, 7.04], [7.33, 4.48, 1.68], [9.51, 4.23, 9.9], [1.36, 9.59, 9.31], [6.68, 4.69, 6.56], [4.56, 0.24, 9.64], [8.41, 8.39, 10.27], [2.68, 6.14, 7.25], [2.16, 8.39, 3.76], [2.23, 2.51, 1.44], [4.19, 10.59, 6.03], [5.39, 7.41, 4.62], [10.09, 7.25, 6.78], [5.98, 11.18, 1.95], [4.65, 3.11, 7.23], [7.51, 0.86, 9.58], [7.82, 0.05, 6.23], [0.2, 10.33, 7.08], [9.81, 2.19, 6.04]]}}, "density": {"method": "The volume that VASP's r²SCAN gave after the learned potential's quench.", "known_error": "Against 31 measured amorphous metals it was 3% high on average, and its root-mean-square error in a change was 9%.", "g_per_cm3": 8.96}, "resistivity": {"method": "Calculated by the Kubo–Greenwood formula, in r²SCAN without spin, by our plane-wave PAW DFT code, at 500 eV on a shifted 3×3×3 mesh. The formula's delta function is broadened to a half-width of 0.1 eV at 1/e of its height. The conductivity is averaged over the axes. The structure is VASP's relaxed one, with no thermal motion, so the temperature enters only by the Fermi function. Spin–orbit coupling, localisation beyond the cell, and a real sample's impurities, voids and surfaces are left out.", "known_error": "It narrowly missed our bar on 93 measured amorphous metals with under 40% of Mn, Fe and Co. It was about 10% low on average, and the root-mean-square error of the logarithm was 26% (32% among films), against 53% for one constant. By a split made afterwards, the 71 that are based on transition metals give 21% against 28%, with 83% of clearly different pairs in the right order, where our bar is 85%. All ten that measure over 300 µΩ cm came out at 0.4 to 0.7 of that. Only one of the 93 held nitrogen, and none was a boride or phosphide of an early transition metal.", "at_300_k_microohm_cm": 139.0, "at_other_broadenings_microohm_cm": {"0.05 eV": 149.0, "0.2 eV": 133.0, "0.4 eV": 128.0}, "notes_on_the_results": {"cautions": ["Among the checked alloys that were calculated at 100 to 200 µΩ cm, one constant did as well as this method (22%), so a small difference from another such alloy may not be real."]}}, "density_of_states": {"method": "Our sums over the same levels, in r²SCAN without spin, by our plane-wave PAW DFT code, each broadened by exp(−x²/s²) with s = 0.15 eV, and counting both spins.", "known_error": "It wasn't checked against measurements. A measured Sommerfeld coefficient is larger than the bare one, by the electrons' coupling to vibrations and spins.", "at_the_fermi_level_per_ev_and_atom": 0.69}, "run_times": ["r²SCAN ground state and Kubo–Greenwood sums in our DFT code (100 atoms): 189 s on 16 vCPUs (AMD EPYC)."]}